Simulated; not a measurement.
{"formula": "Ba2Sr2BiSbO", "space_group": "I4mm", "property": "refractive index and optical absorption", "method": {"name": "r²SCAN+rVV10 by independent particles, moved to HSE06's gap, without excitons, local fields, phonons or spin–orbit coupling", "program": "dft", "known_error": "In our test on PbTe, whose gap spin–orbit coupling nearly closes, this method falsely made it a solar cell of 28% efficiency."}, "notes": ["If p, d or f levels of Bi and Sb form a band edge, spin–orbit coupling mixes them, which can shrink the spread between polarisations.", "The onsets share the error of HSE06's gap. In our tests on 56 compounds of Tl, Pb or Bi, HSE06 without spin–orbit coupling missed the measured gap by 0.5 eV on average, and was usually too wide.", "Coordinates of k are in the reciprocal axes of the conventional cell.", "The remaining notes are on the crystal's structure and ground state.", "The ground state's two gaps alone don't show whether spin–orbit coupling has inverted the bands.", "Without spin–orbit coupling, the gap in r²SCAN+rVV10 of a compound of Pb, Bi or Po can be far wider than the real one, as it is in PbTe and Bi₂Te₃.", "With spin–orbit coupling a gap in r²SCAN+rVV10 is usually too narrow, unless the bands are inverted, so it needn't be nearer the real one than the gap without."], "caution": "Some of these results are doubtful; see the notes after them.", "values": {"refractive_index_at_long_wavelengths": 2.84, "electronic_permittivity": 8.07, "refractive_index_at_589_nm": 3.24, "refractive_index_at_589_nm_by_polarisation": {"across c": 3.23, "along c": 3.28}, "birefringence_at_long_wavelengths": 0.174, "birefringence_at_589_nm": 0.056, "abbe_number": null, "onset_of_direct_absorption_at_1_per_μm_eV": 1.03, "onset_above_band_gap_eV": 0.02, "onset_of_direct_absorption_at_10_per_μm_eV": 2.37, "direct_absorption_at_589_nm_per_μm": 7.5, "efficiency_of_an_ideal_solar_cell_0.5_μm_thick_by_direct_absorption_percent": 30.3}, "structure": {"cell": {"a": 5.078, "c": 18.033}, "sites": [["Ba", "2a", 0, 0, 0], ["Ba", "2a", 0, 0, 0.3345], ["Sr", "4b", 0, 0.5, 0.1631], ["Bi", "2a", 0, 0, 0.798], ["Sb", "2a", 0, 0, 0.5322], ["O", "2a", 0, 0, 0.1591]], "relaxed_in": "r²SCAN+rVV10", "starting_structure": "a calculated one from the Open Quantum Materials Database"}, "ground_state": {"method": "r²SCAN+rVV10", "program": "dft", "energy_above_hull_meV_per_atom": 0, "magnetic_order": "none"}, "notes_on_the_results": {"notes": ["Spin–orbit coupling takes much of HSE06's gap, so this spectrum, which lacks it, may be far from the real one.", "Every transition is moved up by 0.23 eV, which makes the least direct gap 1.02 eV, as in HSE06. That is also its band gap.", "The transition across r²SCAN+rVV10's least direct gap, at the zone-boundary point k = (0, 0, 1), is allowed: its Kane energy 2|p|²/m is 3.12 eV, as a mean over polarisations (4.7 across c and 0.00 along c). That is summed over the 2 transitions within about 0.03 eV of the lowest.", "Some polarisation reaches 1 per μm at 1.02 eV, and at 1.75 eV all of them do, a spread of 0.72 eV. By axis, it is first reached at 1.02 eV across c and 1.75 eV along c.", "Up to 8 eV, the mean ε₂, smoothed, has peaks of 11 at 2.8 eV and 9.9 at 4.6 eV.", "Light of 589 nm lies above the direct gap, so the index there is the real part of a complex one, which we haven't tested and which can change fast with the wavelength. The mean index rises by 0.6879 from 656 to 486 nm, for an Abbe number of 3.3, which doesn't count, since the crystal absorbs at or near those wavelengths.", "Sunlight (AM1.5G) offers 47.3 mA/cm² above the band gap of 1.02 eV, of which a film 500 nm thick on a mirror, with no reflection at its front, absorbs 45.5. With only the radiative loss of a perfect absorber with that gap, a film's efficiency would be 30.3%.", "Spin–orbit coupling, which is left out, narrows the least direct gap by 0.47 eV, and may move the onsets by as much. The absorption at 589 nm could then be much stronger. A solar cell's efficiency could be far from this one.", "Spin–orbit coupling may invert these bands, which would make this spectrum's edge false."]}, "run_times": {"this_property": ["HSE06 single point (7 atoms, 64 k-points): 15 s on 16 vCPUs (AMD EPYC).", "r²SCAN+rVV10 single point with independent-particle optics, 2 runs (7 atoms, 147 k-points): 33 s (1 k-point for the optics, 33 empty bands) and 2.2 min (61 empty bands) on 4 vCPUs (AMD EPYC).", "Together these used 15 vCPU-minutes."]}}